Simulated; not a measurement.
{"material": "amorphous SiO₂/largely crystalline HfO₂ with an oxide layer of 75% Nb and 25% Mg", "family": "dipole layers between amorphous silica and largely crystalline hafnia", "design": {"dopant": "Mg", "codopant": "Nb", "share": 75}, "added_cations_1e14_per_cm2": {"Mg": 1.81, "Nb": 5.44}, "method": "Learned potentials made this structure. NEP89 quenched the two films, and PET-MAD relaxed them, and then, with every mass set to 25 u, melted the middle of the stack at 5000 K, held it at 3200 K for 4.5 ps, cooled it to 1400 K in 9 ps and then to 100 K, and relaxed it. r²SCAN in our DFT code at 500 eV (PAW, Γ point, dipole correction) then relaxed it for up to 12 steps, towards 0.12 eV/Å. Atoms tagged 0 stayed where the potentials put them, and those tagged 2 moved as one body. The undoped stacks' and crystalline oxides' values were calculated beforehand in our DFT code, with the same PAW files. A threshold shift is the vacuum step of a blank, which is the same stack with a layer of HfO₂, less this stack's.", "check_against_measurements": {"summary": "This method missed its check against measured shifts twice. At first, against the stack with no layer, only three of La, Al, Y, Mg and Sc had the right sign, where four were asked. The blank was brought in after that, and Ti, Ta, Sr and three lanthanides were tried, the last with Y standing in for them in the melt. Differences between layers were then 0.32 V off (root mean square), where 0.25 was allowed and predicting no change gives 0.44. Against the blank, ten of the 11 shifts were too negative, and two of the three measured as positive weren't reproduced. The most negative shift was about twice the largest reported for it, and for the four new elements with negative measured shifts, differences were no better than predicting none. So the check supports a large change's direction, and not its size. Most measured doses are unknown, and two values are inferred from abstracts. The other elements, and the gap, thickness and energy, are unchecked.", "properties": {"threshold shift": {"bar": "missed, with differences between layers 0.32 V off, where 0.25 was allowed and predicting no change gives 0.44, and two of three measured positive shifts not reproduced", "least_change_taken_as_resolved": "0.75 V"}}}, "limits": "There is no silicon channel, gate metal or fixed charge, and the layer was put at the interface by hand. The potentials have no explicit long-range electrostatics. PET-MAD's energies favour large dipoles more than r²SCAN's do, so it probably exaggerates differences between layers. The slab's free faces can set its gap. The melt's height is fixed by an assumed volume for each oxide, which the added thickness mostly repeats.", "zero_of_the_shifts": "The blank only adds HfO₂ to HfO₂, which should shift nothing, yet its vacuum step lies 0.26 ± 0.05 V from that of the stack with no layer, for an unknown cause. So the zero of these shifts is unsure by about that much, and those from the blank were mostly more negative than the measured ones. This layer's mean shift is negative from the blank and positive from the stack with no layer, so the calculation doesn't show which way it moves a threshold.", "cells": 128, "threshold_shift_V": {"mean": -0.23, "standard_error": 0.07}, "added_thickness_angstrom": {"mean": 2.906, "standard_error": 0.021}, "slab_gap_r2SCAN_plus_HSE06_opening_eV": {"mean": 4.094, "standard_error": 0.047}, "energy_per_cation_from_crystalline_oxide_eV": {"mean": 0.077, "standard_error": 0.03}, "single_cells_shifts_V": [0.79, -1.65, -0.32, -1.2, -0.28, -0.01, 0.03, -1.23, -0.86, -0.43, 0.87, -0.95, -0.31, -0.57, -1.49, 0.31, 0.06, -0.38, 0.86, 0.67, -0.43, -1.01, 0.12, 0.11, 0.91, 0.27, -0.69, -0.61, -0.75, -0.1, -1.46, -0.14, -1.67, 0.21, -0.27, -2.0, -0.81, 1.21, 0.79, -0.83, -0.31, 0.63, 0.13, -0.26, 0.1, 0.87, -1.04, 0.81, 0.42, -0.67, 0.27, -0.41, 0.01, 0.37, 0.66, 0.65, 0.49, 2.0, -0.54, -0.08, 0.24, -0.46, 0.9, -1.49, -0.64, -0.29, 1.09, -0.81, 0.03, -0.51, -0.47, 0.34, 0.06, -0.16, 0.26, -1.96, -0.29, -2.18, -1.38, -0.57, -1.63, 0.38, 0.58, -1.52, -0.37, -0.16, -0.15, -0.04, -0.1, -0.51, -0.58, 0.39, 0.49, -0.39, -0.07, 1.02, -0.24, -0.61, 0.06, -1.13, -0.94, -0.53, -0.03, -0.81, 0.59, -0.57, -2.23, -0.33, -0.06, -1.72, 0.07, -0.67, -0.43, -0.79, 1.69, -0.37, 1.4, -0.57, 0.08, -1.29, -0.32, -0.87, 0.95, 0.51, -0.02, -0.69, 0.4, 0.12], "report": "Means over 128 cells, each ± its standard error. Learned potentials melted, quenched and relaxed them, and r²SCAN relaxed their middles further.\nThreshold shift from the blank: −0.23 ± 0.07 V. Single cells scatter by 0.79 V, with quartiles of −0.67, −0.27 and +0.27 V.\nThat is a dipole of −0.08 ± 0.03 D for each added cation, counted positive where the hafnia's side is positive.\nFrom the stack with no layer, the shift would be +0.03 ± 0.07 V. The check against measurements didn't settle which zero is better. Of its oxygens, 36% also bind Si and 47% Hf. Its depths have a standard deviation of 2.0 Å.\nNb: effective coordination number 4.6, with Nb–O bonds of 1.92 Å. Of its oxygens, 25% also bind Si and 58% Hf. Its depths have a standard deviation of 1.8 Å.\nAgainst the stack with no layer, Si–O–Si bridges change by −1.1 ± 0.2 a cell, and oxygens on just one Si by +2.2 ± 0.4. Against the blank, whose HfO₂ itself opens about two bridges, they change by +1.0 ± 0.2 and −1.9 ± 0.3.\nThickness added to the stack with no layer: +2.91 ± 0.02 Å. The melt was held 2.78 Å taller, by an assumed 38.3 Å³ for each added cation with its oxygen, so this thickness mostly repeats an input.\nGap of the whole slab: 4.09 ± 0.05 eV, against 5.09 in the blank. It is r²SCAN's mean of 3.00 eV, plus the 1.09 eV that HSE06 adds in 4 of the cells.\nIn r²SCAN the highest filled state lies 95% on O, with 33% in the two unmelted outer layers. In r²SCAN the lowest empty state lies 63% on Nb, 32% on O, with 1% in the two unmelted outer layers. A state's shares are as our DFT code divides it among the atoms, and another division would give other shares.\nEnergy to take in a cation from MgO (space group 225, relaxed in r²SCAN in VASP) and Nb₂O₅ (space group 15, relaxed in r²SCAN in VASP): +0.08 ± 0.03 eV. It includes what the fast quench leaves in the glass.\nr²SCAN's root mean square force on the melted atoms was 0.18 eV/Å before it relaxed them. The largest force left in a cell has a median of 0.10 eV/Å, and is at most 1.60.", "run_times": ["melt and quench of 2 cells with the learned potential PET-MAD, 64 runs (169 atoms): 3,470 to 7,090 s each on 4 vCPUs (AMD EPYC, Intel Xeon).", "r²SCAN relaxation in our DFT code, 128 runs (169 atoms): 114 to 1,054 s each on 16 vCPUs (AMD EPYC, Intel Xeon).", "HSE06 single point in our DFT code, 4 runs (169 atoms): 475 to 845 s each on 16 vCPUs (AMD EPYC, Intel Xeon)."]}